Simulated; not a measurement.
{"formula": "Rb4CdF6", "space_group": "R-3c", "property": "spin–orbit splittings at the band edges", "method": {"name": "r²SCAN with spin–orbit coupling", "program": "dft", "known_error": "In our tests on 11 semiconductors with no atom heavier than tellurium, r²SCAN's split-off energies were typically 5% under the measured ones (in Carrier and Wei, arXiv:cond-mat/0403409), while its gaps are usually too narrow, and its spin splittings have had only one test against measurement (Sakano et al., arXiv:1205.3005)."}, "notes": ["The bands, and so the gap, were made self-consistent with spin–orbit coupling, with no atom moved.", "The crystal has an inversion, which with time reversal keeps every level twofold, so no band's spins are split.", "Coordinates of k are in the reciprocal axes of the conventional cell.", "The remaining notes are on the crystal's structure and ground state.", "The gap of a halide in r²SCAN is typically 25 to 35% too narrow, by our tests."], "structure": {"cell": {"a": 10.659, "c": 13.401}, "sites": [["Rb", "6a", 0, 0, 0.25], ["Rb", "18e", 0.3647, 0, 0.25], ["Cd", "6b", 0, 0, 0], ["F", "36f", 0.0236, 0.1819, 0.4025]], "relaxed_in": "r²SCAN", "starting_structure": "a calculated one from the Alexandria database"}, "values": {"r²SCAN_gap_without_the_coupling_eV": 5.43, "r²SCAN_gap_with_the_coupling_eV": 5.43, "valence_top_at": "zone-boundary point k = (0, 0.5, 1)", "conduction_bottom_at": "Γ", "valence_spin_splitting_meV": 0, "valence_spin_splitting_coefficient_α_eV_Å": 0, "conduction_spin_splitting_meV": 0, "conduction_spin_splitting_coefficient_α_eV_Å": 0}, "ground_state": {"method": "r²SCAN", "program": "dft", "energy_above_hull_meV_per_atom": 1, "magnetic_order": "none"}, "notes_on_the_results": {"notes": ["Without the coupling, neither edge is a threefold level that lies clear of the other bands, so no split-off energy is given."]}, "run_times": {"this_property": ["r²SCAN+SOC single point with band energies (22 atoms, 3×3×3 k-mesh, with a search for the band edges over many further k-points): 9 s on 16 vCPUs (AMD EPYC)."]}}